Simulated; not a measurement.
{"formula": "YBi3Ti3O12", "space_group": "Pc", "property": "refractive index and optical absorption", "method": {"name": "r²SCAN by independent particles, moved to HSE06's gap, without excitons, local fields, phonons or spin–orbit coupling", "program": "dft", "known_error": "In our tests on 54 crystals with direct gaps over 1.2 eV, it missed the refractive index measured below the gap by 3% on average, while Abbe numbers were about a quarter too high, and absorption near the edge was often only half the measured."}, "notes": ["If p, d or f levels of Bi form a band edge, spin–orbit coupling mixes them, which can brighten a weak or forbidden transition, though not one that parity forbids, and can shrink the spread between polarisations.", "The onsets share the error of HSE06's gap. In our tests on 25 oxides of early transition metals to which it gave 2 to 4 eV, HSE06 missed the measured gap, mostly an edge of absorption, by 0.4 eV on average, and was usually too wide.", "Coordinates of k are in the reciprocal axes of the conventional cell."], "caution": "Some of these results are doubtful; see the notes after them.", "values": {"refractive_index_at_long_wavelengths": 2.29, "electronic_permittivity": 5.27, "refractive_index_at_589_nm": 2.37, "refractive_index_at_589_nm_by_polarisation": {"perpendicular to the ab plane": 2.34, "along a": 2.37, "along b": 2.39}, "birefringence_at_long_wavelengths": 0.041, "birefringence_at_589_nm": 0.047, "abbe_number": 24, "onset_of_direct_absorption_at_1_per_μm_eV": 4.44, "onset_above_band_gap_eV": 0.55, "onset_of_direct_absorption_at_10_per_μm_eV": 4.72, "direct_absorption_at_589_nm_per_μm": 0, "efficiency_of_an_ideal_solar_cell_0.5_μm_thick_by_direct_absorption_percent": 0.0}, "structure": {"cell": {"a": 16.981, "b": 5.341, "c": 5.407, "beta": 99.17}, "sites": [["Y", "2a", 0, 0.2353, 0.0138], ["Bi", "2a", 0.2657, 0.2334, 0.117], ["Bi", "2a", 0.5658, 0.2633, 0.2817], ["Bi", "2a", 0.7203, 0.2289, 0.8377], ["Ti", "2a", 0.1179, 0.2643, 0.6061], ["Ti", "2a", 0.3925, 0.2575, 0.7247], ["Ti", "2a", 0.8801, 0.2599, 0.4921], ["O", "2a", 0.0066, 0.3473, 0.6061], ["O", "2a", 0.0906, 0.0471, 0.3352], ["O", "2a", 0.1334, 0.4345, 0.9546], ["O", "2a", 0.231, 0.1793, 0.6987], ["O", "2a", 0.3555, 0.4947, 0.4575], ["O", "2a", 0.3662, 0.0168, -0.0103], ["O", "2a", 0.4947, 0.2818, 0.7749], ["O", "2a", 0.6378, 0.006, 0.0783], ["O", "2a", 0.6373, 0.493, 0.5761], ["O", "2a", 0.7748, 0.179, 0.4533], ["O", "2a", 0.8783, 0.4413, 0.817], ["O", "2a", 0.9173, 0.0414, 0.2515]], "relaxed_in": "r²SCAN", "starting_structure": "a guess, made by putting other elements into another crystal's structure, and relaxing or resizing it with learned potentials"}, "ground_state": {"method": "r²SCAN", "program": "dft", "energy_above_hull_meV_per_atom": 0, "magnetic_order": "none"}, "notes_on_the_results": {"notes": ["Every transition is moved up by 1.08 eV, which makes the least direct gap 4.01 eV, as in HSE06. The band gap in HSE06 is 3.88 eV, and without phonons nothing is absorbed between the two.", "The transition across r²SCAN's least direct gap, at the zone-boundary point k = (0.5, 0, 0), is forbidden or nearly so: its Kane energy 2|p|²/m is under 0.01 eV. The first transition at that point whose mean Kane energy is 1 eV or more lies 1.08 eV higher.", "Direct absorption that is under 1 per μm, but can still matter in a thick piece, begins at the least direct gap of 4.01 eV.", "Some polarisation reaches 1 per μm at 4.36 eV, and at 4.47 eV all of them do, a spread of 0.11 eV. The first polarisation lies along b and the last at 9° from c, 90° apart.", "Up to 11 eV, the mean ε₂, smoothed by 0.1 eV, has peaks of 7.7 at 6.3 eV and 7.7 at 7.7 eV.", "Spin–orbit coupling, which is left out, narrows the least direct gap by 0.27 eV, and may move the onsets by as much.", "The remaining notes are on the crystal's structure and ground state.", "Without spin–orbit coupling, a wide gap in r²SCAN of an oxide of Bi is typically within about 10% of the measured edge of absorption."]}, "run_times": {"this_property": ["HSE06 single point with band energies (38 atoms, 30 k-points, bands at 7 k-points): 74 s on 32 vCPUs (AMD EPYC).", "r²SCAN single point with independent-particle optics (38 atoms, 40 k-points, 20-point k-mesh for the optics, 311 bands, k·p interpolation between the k-points): 73 s on 16 vCPUs (AMD EPYC).", "r²SCAN single point with independent-particle optics (38 atoms, 40 k-points, 1 k-point for the optics, 98 empty bands): 46 s on 16 vCPUs (AMD EPYC).", "Together these used 71 vCPU-minutes."]}}